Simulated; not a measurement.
{"formula": "CeAgGe", "space_group": "P6_3mc", "property": "shifts of the vibrations at Γ with pressure", "method": {"name": "harmonic modes at Γ, from force constants by displacements in r²SCAN, in cells with 1% less and more volume, with the shape and atoms relaxed, in the same magnetic order", "program": "The DFT code, with our own scripts for the modes and their slopes", "known_error": "We haven't tested a magnet's slopes against measurement, but in 14 insulators without moments, half of 62 measured slopes, all under 10 cm⁻¹ per GPa, were met within 0.4."}, "notes": ["A Grüneisen parameter is −d ln ν/d ln V, and a slope is that times the frequency over the bulk modulus, both at zero pressure and 0 K.", "In our tests, two codes' Grüneisen parameters differed by up to 0.15 for lines above 170 cm⁻¹, and mostly by up to 0.4 for those from 90 to 150, and none under 90 was compared. For a line near 90 cm⁻¹ that pressure softens fast, they were −5.9 and −4.4.", "Polar modes are taken at their transverse frequencies.", "The magnetic order lowers the symmetry, and so splits some lines. Their means are given.", "The remaining notes are on the crystal's structure and ground state.", "r²SCAN leaves the 4f electron of trivalent Ce at the Fermi level, which can make an insulator a metal. A partly filled 4f shell has several states in r²SCAN, and a calculation can end in one that is up to 0.1 eV per atom above the lowest.", "In our tests on intermetallic compounds and pnictides of trivalent Ce, HSE06 closed so narrow a gap in about half, and widened it in most others. So the gap in r²SCAN can be too wide as well as too narrow, and the crystal may be a metal.", "r²SCAN can choose the wrong magnetic order, or give one to a crystal that really has none."], "caution": "Some of these results are doubtful; see the notes after them.", "values": {"highest_mode_slope_cm-1_per_GPa": 3.7, "highest_mode_gruneisen_parameter": 1.36, "least_gruneisen_parameter_of_modes_from_50_cm-1": 1.1, "modes": [{"frequency_cm-1": 78, "symmetry": "B1", "allowed_in": "neither Raman nor infrared", "gruneisen_parameter": 1.6, "slope_cm-1_per_GPa": 1.8, "kinetic_energy_and_motion": "Ag 95%"}, {"frequency_cm-1": 83, "symmetry": "A1", "allowed_in": "Raman and infrared", "gruneisen_parameter": 1.4, "slope_cm-1_per_GPa": 1.6, "kinetic_energy_and_motion": "Ag 58%, Ge 37%"}, {"frequency_cm-1": 86, "symmetry": "E2", "allowed_in": "Raman", "gruneisen_parameter": 2.6, "slope_cm-1_per_GPa": 3.2, "kinetic_energy_and_motion": "Ag 50%, Ge 30%, Ce 20%"}, {"frequency_cm-1": 94, "symmetry": "E2", "allowed_in": "Raman", "gruneisen_parameter": 1.8, "slope_cm-1_per_GPa": 2.4, "kinetic_energy_and_motion": "Ce 77%, Ag 23%"}, {"frequency_cm-1": 119, "symmetry": "A1", "allowed_in": "Raman and infrared", "gruneisen_parameter": 2.0, "slope_cm-1_per_GPa": 3.5, "kinetic_energy_and_motion": "Ce 51%, Ge 40%"}, {"frequency_cm-1": 123, "symmetry": "E1", "allowed_in": "Raman and infrared", "gruneisen_parameter": 2.2, "slope_cm-1_per_GPa": 4.0, "kinetic_energy_and_motion": "Ce 53%, Ag 41%"}, {"frequency_cm-1": 126, "symmetry": "B1", "allowed_in": "neither Raman nor infrared", "gruneisen_parameter": 1.1, "slope_cm-1_per_GPa": 2.0, "kinetic_energy_and_motion": "Ge 91%"}, {"frequency_cm-1": 147, "symmetry": "B1", "allowed_in": "neither Raman nor infrared", "gruneisen_parameter": 1.2, "slope_cm-1_per_GPa": 2.5, "kinetic_energy_and_motion": "Ce 95%"}, {"frequency_cm-1": 184, "symmetry": "E1", "allowed_in": "Raman and infrared", "gruneisen_parameter": 1.41, "slope_cm-1_per_GPa": 3.7, "kinetic_energy_and_motion": "Ge 72%, Ag 25%; stretches Ag–Ge"}, {"frequency_cm-1": 187, "symmetry": "E2", "allowed_in": "Raman", "gruneisen_parameter": 1.36, "slope_cm-1_per_GPa": 3.7, "kinetic_energy_and_motion": "Ge 69%, Ag 27%; stretches Ag–Ge"}], "bulk_modulus_GPa": 69, "percent_change_of_axes_for_1_percent_of_volume": {"a": 0.19, "c": 0.62}}, "structure": {"cell": {"a": 4.55, "c": 7.745}, "sites": [["Ce", "2a", 0, 0, 0], ["Ag", "2b", "1/3", "2/3", 0.2291], ["Ge", "2b", "1/3", "2/3", 0.7869]], "relaxed_in": "r²SCAN", "starting_structure": "a measured one from the Crystallography Open Database"}, "ground_state": {"method": "r²SCAN", "program": "dft", "energy_above_hull_meV_per_atom": 0, "magnetic_order": "antiferromagnetic"}, "notes_on_the_results": {"notes": ["Its stability wasn't tested further by a spectrum from frozen waves."]}, "run_times": {"this_property": ["r²SCAN relaxation in a fixed cell, 6 runs (12 atoms, 144 k-points, spin-polarised): from 66 s (1 step) to 3.0 min (4 steps) on 16 vCPUs, summing to 13 min.", "r²SCAN finite-difference Γ-point phonons with their ground state, 3 runs (12 atoms, 144 k-points, spin-polarised): 27 to 36 min each on 16 vCPUs (Intel Xeon), summing to 95 min.", "Together these used 29 vCPU-hours."]}}